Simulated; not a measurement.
{"material": "amorphous SiO₂/largely crystalline HfO₂ with an oxide layer of 50% Al and 50% Ta, at 10.9×10¹⁴ cations/cm²", "family": "thinner and thicker dipole layers between amorphous silica and largely crystalline hafnia", "design": {"dopant": "Ta", "codopant": "Al", "share": 50, "cations": 12}, "added_cations_1e14_per_cm2": {"Al": 5.44, "Ta": 5.44}, "method": "Learned potentials made this structure. NEP89 quenched the two films, and PET-MAD relaxed them, and then, with every mass set to 25 u, melted the middle of the stack at 5000 K, held it at 3200 K for 4.5 ps, cooled it to 1400 K in 9 ps and then to 100 K, and relaxed it. r²SCAN at 500 eV (PAW, Γ point, dipole correction) then relaxed it for up to 12 steps, towards 0.12 eV/Å. Atoms tagged 0 stayed where the potentials put them, and those tagged 2 moved as one body. The undoped stacks' and crystalline oxides' values were calculated beforehand in the DFT code, with the same PAW files. A threshold shift is the vacuum step of a blank, which is the same stack with a layer of HfO₂, less this stack's. The blank's layer has as many cations as this one. What HSE06 adds to the blank is taken from a blank with eight. No cell was tested for whether bonds still join the silica to the hafnia.", "check_against_measurements": "At this dose the method failed its check. With La, Al and Y, mean shifts from the blank were 0.37 V off, where predicting no shift gives 0.29, though the three came out in the measured order. From the stack with no layer, which wasn't the check's zero, they were 0.20 V off. The measured values were interpolated or scaled from other doses, and the other elements and quantities are unchecked at this one. Measured with Al alone, in other stacks: +40 mV for each 10¹⁴/cm² (Suarez-Segovia et al., IEEE Electron Device Letters), and +0.12 V for 0.56 nm of its oxide (Zheng et al., IEEE Transactions on Electron Devices, 2022). Measured with Ta alone, in other stacks: about +0.1 V from a cap of unknown dose (Sato et al., VLSI Symposium 2008).", "limits": "There is no silicon channel, gate metal or fixed charge, and the layer was put at the interface by hand. The potentials have no explicit long-range electrostatics. PET-MAD's energies favour large dipoles more than r²SCAN's do, so it probably exaggerates differences between layers. The slab's free faces can set its gap. The melt's height is fixed by an assumed volume for each oxide, which the added thickness mostly repeats.", "note": "This is one small glass. Its step scatters from glass to glass by 0.6 to 1.2 V, depending on the layer, so only the mean of many is a prediction. A state's shares are as the DFT code divides it among the atoms, and another division would give other shares.", "zero_of_the_shifts": "The blank only adds HfO₂ to HfO₂, which should shift nothing, yet its vacuum step lies 0.41 ± 0.05 V from that of the stack with no layer, for an unknown cause. So the zero of these shifts is unsure by about that much, and those from the blank were mostly more negative than the measured ones.", "threshold_shift_of_all_cells_V": {"mean": 0.024, "standard_error": 0.073, "cells": 128, "mean_from_the_stack_with_no_layer": 0.434}, "r2SCAN": {"vacuum_step_hafnia_less_silica_eV": -1.681, "slab_gap_eV": 3.991, "highest_filled_state_shares": {"Si": 0.03, "O": 0.95, "Hf": 0.0, "Ta": 0.01, "Al": 0.01}, "lowest_empty_state_shares": {"Si": 0.01, "O": 0.37, "Hf": 0.03, "Ta": 0.58, "Al": 0.01}, "threshold_shift_V": 0.077, "largest_force_left_eV_per_angstrom": 0.058, "dopants": {"Al": {"effective_coordination_number": 4.09, "oxygen_bond_angstrom": 1.783, "share_of_its_oxygens_on_Si": 0.22, "share_of_its_oxygens_on_Hf": 0.28}, "Ta": {"effective_coordination_number": 4.97, "oxygen_bond_angstrom": 1.939, "share_of_its_oxygens_on_Si": 0.29, "share_of_its_oxygens_on_Hf": 0.25}}, "Si_O_Si_bridges": 43, "oxygens_on_one_Si": 10, "O_O_bonds": 0}, "structure_from_the_learned_potentials": {"cell_angstrom": [10.5, 10.5, 30.0], "elements": "Si Si Si O Si O Si O O O O Si Si Si Si O O Si O Si Si O O Si O Si O O Si O O Si O Si O Si Si O Si Si Si O O O O O O O O Si O O O O Si O O O O O O O O O O O O O O O O O O Hf Hf O O O O O O O O O Hf O O O O O O O O Hf O O O Hf O Hf O O Hf O Hf Hf Hf O O O Hf O O Hf Hf O O Hf O O Hf Hf O O O Hf Hf O O Hf Hf O Hf O O O O Hf Hf O O Hf O O O O O Ta O O Ta O O Al O O O Al O O O Al O O Ta Al O O Ta O O O O O Ta O O Al Ta Al", "tags": "101111000111011101011101101001101000010001110000010101001001000001010111211112112111222122212111221211221122222222112222112121111211212112121221111111111111111111111111111111111111", "positions_angstrom": [[2.83, 6.522, 11.442], [4.583, 10.281, 6.091], [5.45, 6.114, 10.986], [0.741, 0.176, 11.024], [8.857, 8.847, 13.107], [8.362, 3.882, 10.025], [7.96, 3.932, 8.476], [3.571, 0.845, 5.333], [2.392, 4.998, 7.595], [1.473, 2.578, 11.218], [6.018, 6.875, 9.681], [6.511, 7.0, 13.688], [2.43, 1.911, 5.85], [2.08, 1.054, 11.154], [5.003, 3.115, 10.448], [2.917, 0.751, 9.786], [4.439, 0.126, 7.694], [1.286, 3.971, 11.969], [9.932, 1.533, 7.349], [9.014, 4.897, 11.102], [9.796, 10.155, 10.672], [4.337, 6.991, 11.739], [4.771, 2.489, 8.871], [1.069, 7.843, 13.658], [4.892, 4.731, 10.342], [3.667, 1.329, 8.495], [2.888, 6.628, 9.82], [2.744, 3.464, 5.422], [8.448, 7.494, 6.648], [7.521, 8.015, 12.934], [2.792, 0.522, 12.499], [3.612, 7.319, 6.378], [1.989, 7.504, 12.401], [7.721, 10.218, 5.909], [0.664, 5.128, 5.729], [2.115, 6.365, 8.426], [6.062, 6.389, 8.116], [8.378, 4.437, 12.541], [2.249, 4.91, 5.97], [8.604, 1.15, 8.203], [9.87, 1.815, 5.745], [2.539, 4.997, 11.897], [10.098, 7.82, 13.02], [8.847, 6.372, 10.37], [9.361, 3.34, 5.408], [0.924, 1.578, 5.28], [7.606, 2.42, 8.018], [9.434, 7.773, 7.925], [8.337, 8.736, 5.607], [9.837, 7.257, 9.396], [4.711, 6.505, 7.256], [6.373, 3.074, 11.435], [7.852, 10.403, 7.522], [8.897, 10.027, 12.021], [9.651, 4.77, 6.151], [9.295, 4.494, 7.724], [0.612, 6.35, 9.028], [6.132, 10.405, 5.564], [3.072, 6.178, 5.322], [0.904, 3.762, 13.536], [4.128, 8.732, 5.792], [7.008, 7.414, 7.341], [8.808, 6.131, 5.817], [6.715, 4.896, 8.106], [2.352, 7.602, 7.387], [9.031, 9.466, 14.606], [8.712, 0.802, 5.166], [10.056, 8.653, 10.148], [2.51, 1.845, 7.477], [9.011, 0.68, 9.687], [6.342, 5.857, 12.383], [0.095, 4.768, 11.263], [8.736, 1.681, 24.761], [3.396, 6.882, 20.726], [8.559, 10.322, 20.646], [3.175, 2.624, 14.291], [4.386, 7.28, 18.996], [8.705, 3.432, 22.806], [10.029, 10.481, 19.236], [1.988, 7.339, 17.897], [1.051, 8.667, 24.834], [4.694, 8.661, 21.144], [9.521, 5.152, 20.945], [10.212, 7.059, 19.14], [4.86, 5.17, 23.291], [8.739, 8.674, 24.77], [8.703, 10.421, 22.814], [9.661, 3.179, 19.081], [5.98, 3.423, 22.994], [3.49, 1.674, 24.773], [8.708, 6.932, 22.805], [1.665, 3.37, 19.208], [0.735, 6.926, 23.005], [3.217, 3.533, 20.639], [4.655, 1.745, 21.156], [2.058, 0.091, 19.056], [3.491, 8.665, 24.761], [7.449, 6.923, 24.387], [9.902, 1.622, 21.201], [10.115, 5.178, 23.292], [5.044, 2.626, 16.322], [6.806, 3.784, 19.933], [7.444, 3.427, 24.387], [3.456, 6.903, 22.813], [8.699, 7.094, 20.58], [3.443, 10.468, 20.62], [10.116, 8.673, 23.304], [3.45, 10.426, 22.816], [3.451, 3.414, 22.807], [3.489, 5.161, 24.767], [10.116, 1.675, 23.299], [1.049, 1.676, 24.829], [1.046, 5.176, 24.825], [7.447, 10.425, 24.395], [5.982, 8.601, 19.398], [5.923, 8.043, 17.08], [0.728, 3.425, 23.008], [2.2, 10.421, 24.404], [6.3, 8.671, 24.818], [0.729, 10.423, 23.021], [8.444, 3.224, 20.718], [7.316, 6.539, 16.935], [6.294, 5.174, 24.816], [4.264, 3.226, 19.037], [8.736, 5.182, 24.758], [0.383, 4.928, 19.274], [5.805, 2.113, 19.423], [7.387, 1.429, 20.669], [7.569, 9.796, 18.748], [2.199, 6.917, 24.397], [0.822, 8.888, 19.199], [2.201, 8.6, 20.619], [4.859, 1.675, 23.296], [7.365, 8.649, 20.953], [6.297, 1.68, 24.82], [9.044, 7.303, 16.562], [4.453, 5.18, 21.201], [4.867, 8.669, 23.294], [0.759, 1.623, 19.637], [5.975, 10.424, 23.01], [9.953, 8.683, 21.082], [2.2, 3.421, 24.395], [5.981, 6.92, 22.996], [2.163, 1.662, 21.037], [0.309, 5.286, 17.33], [5.139, 4.393, 14.078], [0.393, 9.09, 16.985], [8.426, 3.006, 16.587], [7.101, 6.143, 14.92], [7.356, 6.908, 19.057], [10.362, 10.419, 15.54], [2.258, 3.838, 16.198], [7.19, 1.93, 17.757], [3.74, 7.255, 17.339], [4.011, 2.446, 11.485], [1.092, 6.828, 14.958], [0.014, 1.292, 14.268], [7.571, 0.244, 17.328], [6.438, 10.439, 16.013], [1.409, 9.277, 14.395], [5.366, 7.952, 14.272], [5.276, 9.018, 15.651], [5.0, 10.475, 19.244], [9.087, 0.832, 16.623], [1.265, 2.648, 15.0], [4.018, 1.624, 13.052], [4.276, 0.11, 14.796], [3.592, 8.723, 16.296], [4.052, 4.042, 15.659], [5.75, 1.865, 13.618], [7.611, 3.007, 14.904], [1.966, 5.467, 20.468], [10.231, 3.134, 16.126], [1.718, 0.817, 15.977], [6.693, 3.688, 13.202], [7.871, 4.619, 17.231], [4.255, 5.717, 16.539], [2.747, 9.989, 15.383], [0.408, 7.014, 16.724], [5.53, 1.279, 15.279]]}, "structure_after_r2SCAN": {"cell_angstrom": [10.5, 10.5, 30.0], "elements": "Si Si Si O Si O Si O O O O Si Si Si Si O O Si O Si Si O O Si O Si O O Si O O Si O Si O Si Si O Si Si Si O O O O O O O O Si O O O O Si O O O O O O O O O O O O O O O O O O Hf Hf O O O O O O O O O Hf O O O O O O O O Hf O O O Hf O Hf O O Hf O Hf Hf Hf O O O Hf O O Hf Hf O O Hf O O Hf Hf O O O Hf Hf O O Hf Hf O Hf O O O O Hf Hf O O Hf O O O O O Ta O O Ta O O Al O O O Al O O O Al O O Ta Al O O Ta O O O O O Ta O O Al Ta Al", "tags": "101111000111011101011101101001101000010001110000010101001001000001010111211112112111222122212111221211221122222222112222112121111211212112121221111111111111111111111111111111111111", "positions_angstrom": [[2.886, 6.485, 11.367], [4.583, 10.281, 6.091], [5.472, 6.065, 10.933], [0.725, 0.19, 11.055], [8.856, 8.793, 12.988], [8.395, 3.888, 10.008], [7.96, 3.932, 8.476], [3.571, 0.845, 5.333], [2.392, 4.998, 7.595], [1.551, 2.566, 11.141], [6.031, 6.882, 9.669], [6.549, 6.911, 13.547], [2.43, 1.911, 5.85], [2.094, 1.022, 11.127], [5.05, 3.091, 10.423], [2.923, 0.699, 9.766], [4.439, 0.126, 7.694], [1.334, 3.953, 11.889], [9.932, 1.533, 7.349], [9.067, 4.896, 11.068], [9.791, 10.18, 10.648], [4.379, 6.933, 11.724], [4.771, 2.489, 8.871], [1.078, 7.798, 13.467], [4.898, 4.701, 10.292], [3.667, 1.329, 8.495], [2.977, 6.586, 9.76], [2.744, 3.464, 5.422], [8.448, 7.494, 6.648], [7.54, 7.944, 12.802], [2.82, 0.49, 12.468], [3.612, 7.319, 6.378], [2.0, 7.514, 12.208], [7.721, 10.218, 5.909], [0.664, 5.128, 5.729], [2.115, 6.365, 8.426], [6.062, 6.389, 8.116], [8.467, 4.417, 12.512], [2.249, 4.91, 5.97], [8.604, 1.15, 8.203], [9.87, 1.815, 5.745], [2.587, 4.977, 11.854], [10.106, 7.786, 12.84], [8.876, 6.381, 10.37], [9.361, 3.34, 5.408], [0.924, 1.578, 5.28], [7.606, 2.42, 8.018], [9.434, 7.773, 7.925], [8.337, 8.736, 5.607], [9.847, 7.281, 9.395], [4.711, 6.505, 7.256], [6.444, 3.064, 11.35], [7.852, 10.403, 7.522], [8.852, 10.02, 11.962], [9.651, 4.77, 6.151], [9.295, 4.494, 7.724], [0.639, 6.389, 9.066], [6.132, 10.405, 5.564], [3.072, 6.178, 5.322], [0.956, 3.734, 13.451], [4.128, 8.732, 5.792], [7.008, 7.414, 7.341], [8.808, 6.131, 5.817], [6.715, 4.896, 8.106], [2.352, 7.602, 7.387], [9.072, 9.382, 14.491], [8.712, 0.802, 5.166], [10.066, 8.692, 10.11], [2.51, 1.845, 7.477], [9.014, 0.721, 9.69], [6.399, 5.773, 12.274], [0.15, 4.741, 11.171], [8.799, 1.585, 24.449], [3.444, 6.779, 20.426], [8.611, 10.226, 20.356], [3.27, 2.584, 14.176], [4.438, 7.2, 18.72], [8.769, 3.336, 22.494], [10.091, 10.379, 18.962], [2.027, 7.223, 17.649], [1.114, 8.571, 24.522], [4.758, 8.566, 20.85], [9.574, 5.041, 20.633], [10.244, 6.962, 18.839], [4.923, 5.074, 22.978], [8.802, 8.578, 24.458], [8.766, 10.325, 22.502], [9.644, 3.075, 18.71], [6.043, 3.327, 22.682], [3.553, 1.578, 24.46], [8.772, 6.836, 22.493], [1.672, 3.273, 18.94], [0.799, 6.83, 22.693], [3.246, 3.456, 20.338], [4.71, 1.655, 20.847], [2.123, -0.027, 18.767], [3.554, 8.569, 24.449], [7.513, 6.827, 24.075], [9.964, 1.553, 20.885], [10.179, 5.082, 22.98], [5.135, 2.493, 16.211], [6.832, 3.688, 19.664], [7.507, 3.331, 24.075], [3.52, 6.807, 22.5], [8.75, 7.002, 20.297], [3.505, 10.362, 20.312], [10.179, 8.577, 22.991], [3.513, 10.33, 22.504], [3.514, 3.318, 22.495], [3.552, 5.065, 24.455], [10.18, 1.579, 22.987], [1.112, 1.58, 24.517], [1.11, 5.08, 24.512], [7.51, 10.329, 24.083], [6.043, 8.501, 19.131], [5.994, 7.991, 16.875], [0.791, 3.329, 22.696], [2.264, 10.325, 24.092], [6.364, 8.575, 24.506], [0.792, 10.327, 22.709], [8.481, 3.12, 20.41], [7.333, 6.439, 16.731], [6.358, 5.078, 24.504], [4.281, 3.154, 18.738], [8.8, 5.086, 24.445], [0.419, 4.836, 18.976], [5.83, 2.032, 19.129], [7.439, 1.33, 20.362], [7.658, 9.659, 18.496], [2.262, 6.821, 24.085], [0.874, 8.78, 18.941], [2.265, 8.504, 20.348], [4.922, 1.579, 22.984], [7.431, 8.555, 20.701], [6.36, 1.584, 24.508], [9.053, 7.206, 16.325], [4.504, 5.083, 20.894], [4.93, 8.573, 22.982], [0.828, 1.503, 19.333], [6.038, 10.328, 22.698], [10.021, 8.584, 20.783], [2.263, 3.325, 24.083], [6.045, 6.824, 22.684], [2.224, 1.552, 20.73], [0.34, 5.191, 17.044], [5.227, 4.294, 13.984], [0.436, 8.986, 16.769], [8.55, 2.923, 16.522], [7.154, 6.013, 14.736], [7.384, 6.796, 18.827], [10.442, 10.352, 15.342], [2.343, 3.712, 16.114], [7.272, 1.79, 17.557], [3.76, 7.17, 17.083], [4.081, 2.389, 11.451], [1.124, 6.751, 14.727], [0.097, 1.228, 14.083], [7.684, 0.126, 17.1], [6.548, 10.331, 15.798], [1.449, 9.216, 14.204], [5.406, 7.857, 14.127], [5.348, 8.958, 15.469], [5.063, 10.381, 18.947], [9.202, 0.751, 16.461], [1.355, 2.572, 14.86], [4.116, 1.534, 12.978], [4.375, 0.079, 14.611], [3.646, 8.659, 16.067], [4.132, 3.914, 15.56], [5.865, 1.792, 13.481], [7.712, 2.903, 14.827], [2.013, 5.377, 20.153], [10.341, 3.004, 15.982], [1.804, 0.723, 15.788], [6.793, 3.626, 13.137], [7.902, 4.545, 17.058], [4.336, 5.636, 16.355], [2.83, 9.926, 15.136], [0.412, 6.935, 16.485], [5.682, 1.209, 15.127]]}, "run_times": ["melt and quench of 2 cells with the learned potential PET-MAD, 64 runs (180 atoms): 3,320 to 6,117 s each on 4 vCPUs (AMD EPYC, Intel Xeon).", "r²SCAN relaxation, 128 runs (180 atoms): 128 to 906 s each on 16 vCPUs (AMD EPYC, Intel Xeon).", "HSE06 single point, 4 runs (180 atoms): 454 to 671 s each on 16 vCPUs (AMD EPYC)."]}